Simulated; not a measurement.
{"formula": "MnPt12Cu3", "space_group": "P4/mmm", "property": "electric field gradients and quadrupole couplings", "method": {"name": "r²SCAN", "program": "dft", "known_error": "These runs use the DFT code's usual PAW data, as the ground state did."}, "notes": ["The gradients are for atoms at rest. Vzz is the tensor's principal value of largest size. A coupling is the size of eQVzz/h, for the isotope's tabulated quadrupole moment Q (Stone, IAEA, INDC(NDS)-0833, 2021). A site's number counts its element's sites in the structure's order.", "Spin–orbit coupling is left out, which can move the gradients at and beside Pt. In our tests it moved some heavy elements' by next to nothing, and Bi's in Bi₂Se₃ by over half.", "At Mn, Cu1 and Cu2, a coarser mesh of k-points may change the gradient by up to a quarter, or by 0.04 × 10²¹ V/m² where it is small.", "The gradients are those of the magnetic state, whose order, uneven filling of the orbitals or slight distortion can give a site a gradient or an asymmetry that the structure's symmetry forbids. Where it makes a site's atoms differ, the largest is given. An NQR line leaves out the hyperfine field of that order, which would split it.", "The remaining notes are on the crystal's structure and ground state.", "r²SCAN can give a metal moments that are too large, or that the real one lacks, and can choose the wrong order."], "caution": "Some of these results are doubtful; see the notes after them.", "values": {"sites": {"Mn": {"Vzz_1e21_V_per_m2": -0.33, "asymmetry": 0.0, "isotope": "55Mn", "quadrupole_coupling_size_MHz": 2.64, "highest_NQR_line_MHz": 0.792}, "Pt1": {"Vzz_1e21_V_per_m2": -6.09, "asymmetry": 0.0, "Vzz_axis": "along c"}, "Pt2": {"Vzz_1e21_V_per_m2": -3.81, "asymmetry": 0.0, "Vzz_axis": "along c"}, "Pt3": {"Vzz_1e21_V_per_m2": -3.76, "asymmetry": 0.0, "Vzz_axis": "along c"}, "Pt4": {"Vzz_1e21_V_per_m2": -4.1, "asymmetry": 0.01, "Vzz_axis": "at right angles to c"}, "Pt5": {"Vzz_1e21_V_per_m2": -4.09, "asymmetry": 0.05, "Vzz_axis": "at right angles to c"}, "Cu1": {"Vzz_1e21_V_per_m2": -0.02}, "Cu2": {"Vzz_1e21_V_per_m2": 0.11, "asymmetry": 0.0, "isotope": "63Cu", "quadrupole_coupling_size_MHz": 0.567, "highest_NQR_line_MHz": 0.283}}}, "structure": {"cell": {"a": 3.874, "c": 15.517}, "sites": [["Mn", "1a", 0, 0, 0], ["Pt", "1c", 0.5, 0.5, 0], ["Pt", "1d", 0.5, 0.5, 0.5], ["Pt", "2h", 0.5, 0.5, 0.2514], ["Pt", "4i", 0, 0.5, 0.127], ["Pt", "4i", 0, 0.5, 0.3759], ["Cu", "1b", 0, 0, 0.5], ["Cu", "2g", 0, 0, 0.2524]], "relaxed_in": "r²SCAN", "starting_structure": "a calculated one from the Alexandria database"}, "ground_state": {"method": "r²SCAN", "program": "dft", "energy_above_hull_meV_per_atom": 4, "magnetic_order": "ferromagnetic", "kind_of_order_is_decided_in_this_method": false}, "notes_on_the_results": {"notes": ["At Pt1, a coarser mesh of k-points changes the gradient by 6%.", "At Pt2, a coarser mesh of k-points changes the gradient by 9%.", "At Pt3, a coarser mesh of k-points changes the gradient by 6%.", "At Pt4, a coarser mesh of k-points changes the gradient by 7%.", "At Pt5, a coarser mesh of k-points changes the gradient by 11%.", "By Löwdin's projections in the DFT code, Pt1's d orbitals hold 9.02 electrons, and dxy + dx²−y² − (dxz + dyz)/2 − dz² is +0.09, with z along the axis of Vzz; Pt4's d orbitals hold 9.01 electrons, and dxy + dx²−y² − (dxz + dyz)/2 − dz² is +0.10, with z along the axis of Vzz; Pt5's d orbitals hold 9.00 electrons, and dxy + dx²−y² − (dxz + dyz)/2 − dz² is +0.10, with z along the axis of Vzz. These counts move charge from anions to cations, so they compare only between sites with like neighbours, and to about 0.03 electron. A positive imbalance makes Vzz more positive, but uneven p orbitals, which aren't counted, often outweigh it.", "The gradient at Pt1, Pt2, Pt3, Pt4 and Pt5 is what is left of large parts that cancel.", "We haven't compared a gradient at Pt1, Pt2, Pt3, Pt4 and Pt5 with measurement, so the known error doesn't cover it.", "At Cu1 the asymmetry comes out as 0.00, and 63Cu's coupling and highest NQR line as 0.123 and 0.061 MHz. Only Vzz is given as a value, and it shows only that the gradient is near zero, since in a metal so small a one may be mostly the k-mesh's noise.", "The remaining notes are on the crystal's structure and ground state.", "The magnetic order is undecided, since the lowest states are too close to rank with confidence.", "A non-collinear magnetic order, of which none was calculated, is likely to be lower."]}, "run_times": {"this_property": ["r²SCAN single point with electric field gradients (16 atoms, 864 k-points, spin-polarised): 79 s on 16 vCPUs (Intel Xeon).", "r²SCAN single point with electric field gradients on a coarser k-mesh as a check (16 atoms, 392 k-points, spin-polarised): 5.1 min on 4 vCPUs (Intel Xeon).", "r²SCAN single point (16 atoms, 1,152 k-points, spin-polarised): 3.0 min on 16 vCPUs (Intel Xeon).", "Together these used 90 vCPU-minutes."]}}